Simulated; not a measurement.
{"material": "amorphous Mg₀.₇Hf₀.₃O₁.₃ on Si", "family": "amorphous insulators on silicon, germanium and other cubic channels", "design": {"channel": "Si", "host": "Mg", "guest": "Hf", "share": 0.3, "nitrogen": 0}, "what": "one periodic stack of amorphous Mg₀.₇Hf₀.₃O₁.₃ and Si(001), with two interfaces", "formula": "Hf17Mg39O89Si88", "method": "A stack is periodic, with two abrupt interfaces on Si(001), and has no native oxide, interlayer, hydrogen or fixed charge. The insulator has just enough extra anions to take the electrons of the faces' cut bonds. The insulator was melted and quenched between the faces by the learned potential PET-MAD, with every mass set to 25 u, under restraints that keep the channel whole, its back bonds free of anions, the anions apart and the film unpolarised. Then r²SCAN relaxed it for up to about eight steps at one k-point, with the channel's inner planes held, and lined up the two sides by the potentials at their atoms. The insulator's edges are medians over 6 cells of the glass alone, which PET-MAD quenched and r²SCAN relaxed. They are from PBE0 with 1/ε∞ of exact exchange, in one snapshot of PET-MAD's zero-point and 300 K vibrations. The channel's edges are HSE06's at r²SCAN's lattice, with the valence edge raised as spin–orbit coupling raises r²SCAN's. The code is our DFT code, but for the channel's lattice and spin–orbit shift and the glass's ε∞, which are VASP's.", "check_against_measurements": {"summary": "This method failed its check, against internal photoemission from one group on 12 channels and photoemission from seven groups on silicon. Between channels, a change in the insulator's conduction edge over the channel's valence edge was 0.68 eV off (root mean square), where 0.5 was allowed and predicting no change gives 0.70. A change of insulator was 0.69 eV off for electrons, against 0.64, and 0.87 for holes, against 0.92. Without silica, both were about twice as far off as predicting no change. Against internal photoemission, the conduction edges of insulators other than silica lay 0.5 eV too low on silicon, on average, and 0.5 eV too high on germanium. Barriers for holes were 0.7 eV too high on average, and Al₂O₃'s and HfO₂'s on silicon 0.9 to 2.3 eV too high. Nine of the alloy channels weren't compared, SiGe among them. The channel's gap, which the barrier for electrons subtracts, is unchecked, as are the density, the permittivity and the bonds.", "properties": {}}, "caveats": ["The potential feels no long-range field, and it sets where the ions near the interface end up, and so the interface's dipole. Melting eight pairs again in r²SCAN moved their mean barriers by up to 0.7 eV, and the standard errors leave that out.", "A stack has a gap if r²SCAN gives it over 0.3 eV at its one k-point. The others are averaged in, and the mean is unsound if they are the majority.", "By our own rule, a cell is partly crystallised if its cations' strongest Bragg peak is over half a perfect crystal's. Glassy ones have 0.15 to 0.4 of it, and some lie between.", "The hybrid's gaps of these glasses can miss those of real films by about 2 eV either way. Silica's is 9.9 eV against a measured 8.9 (Afanas'ev and Stesmans, 2000)."], "against_photoemission": "This very pair wasn't compared. In the check's MgO on Si, the insulator's conduction edge over the channel's valence edge is 0.80 eV below one group's measured value, and the barrier for holes is 0.31 eV above what follows from that group's gap of the insulator. This design may miss by another amount.", "this_stack": {"electron_barrier_ev": 1.674, "hole_barrier_ev": 3.206, "r2scan_gap_at_one_k_point_ev": 1.264}, "mean_of_all_stacks": {"electron_barrier_ev": 1.671, "hole_barrier_ev": 3.21, "percent_with_a_gap": 90.0}, "partly_crystallised": false, "strongest_bragg_peak_of_the_cations": 0.345, "mean_atom_of_the_channel_faces": {"bonds_to_insulator_anions": 2.0, "bonds_to_insulator_cations": 0.188, "bonds_along_the_face": 0.0, "share_with_under_four_bonds": 0.0}, "largest_force_left_ev_angstrom": 0.184, "quench_ps": 13.8, "structure_from_learned_potential": {"lattice_angstrom": [[10.88, 0.0, 0.0], [0.0, 10.88, 0.0], [0.0, 0.0, 30.904]], "sites_fractional": [["Si", 0.0477, 0.0265, 0.4404], ["Si", 0.2529, 0.2433, 0.4338], ["Si", 0.035, 0.5194, 0.4431], ["Si", 0.2338, 0.738, 0.4387], ["Si", 0.5378, 0.0241, 0.4453], ["Si", 0.7433, 0.242, 0.4409], ["Si", 0.538, 0.5302, 0.4425], ["Si", 0.7473, 0.7384, 0.4369], ["Si", 0.1337, 0.3824, 0.3946], ["Si", 0.3925, 0.1218, 0.397], ["Si", 0.1346, 0.8803, 0.3937], ["Si", 0.3859, 0.6307, 0.3989], ["Si", 0.6335, 0.3811, 0.3971], ["Si", 0.8868, 0.1279, 0.4002], ["Si", 0.6322, 0.8809, 0.3971], ["Si", 0.8873, 0.6212, 0.3973], ["Si", 0.0035, 0.2541, 0.353], ["Si", 0.2601, 0.0046, 0.3515], ["Si", 0.002, 0.7542, 0.3523], ["Si", 0.2599, 0.5067, 0.3523], ["Si", 0.5054, 0.2563, 0.3527], ["Si", 0.7589, 0.0052, 0.3536], ["Si", 0.5038, 0.7563, 0.353], ["Si", 0.7564, 0.5033, 0.3523], ["Si", 0.125, 0.125, 0.308], ["Si", 0.375, 0.375, 0.308], ["Si", 0.125, 0.625, 0.308], ["Si", 0.375, 0.875, 0.308], ["Si", 0.625, 0.125, 0.308], ["Si", 0.875, 0.375, 0.308], ["Si", 0.625, 0.625, 0.308], ["Si", 0.875, 0.875, 0.308], ["Si", 0.0, 0.0, 0.264], ["Si", 0.25, 0.25, 0.264], ["Si", 0.0, 0.5, 0.264], ["Si", 0.25, 0.75, 0.264], ["Si", 0.5, 0.0, 0.264], ["Si", 0.75, 0.25, 0.264], ["Si", 0.5, 0.5, 0.264], ["Si", 0.75, 0.75, 0.264], ["Si", 0.125, 0.375, 0.22], ["Si", 0.375, 0.125, 0.22], ["Si", 0.125, 0.875, 0.22], ["Si", 0.375, 0.625, 0.22], ["Si", 0.625, 0.375, 0.22], ["Si", 0.875, 0.125, 0.22], ["Si", 0.625, 0.875, 0.22], ["Si", 0.875, 0.625, 0.22], ["Si", 0.0, 0.25, 0.176], ["Si", 0.25, 0.0, 0.176], ["Si", 0.0, 0.75, 0.176], ["Si", 0.25, 0.5, 0.176], ["Si", 0.5, 0.25, 0.176], ["Si", 0.75, 0.0, 0.176], ["Si", 0.5, 0.75, 0.176], ["Si", 0.75, 0.5, 0.176], ["Si", 0.125, 0.125, 0.132], ["Si", 0.375, 0.375, 0.132], ["Si", 0.125, 0.625, 0.132], ["Si", 0.375, 0.875, 0.132], ["Si", 0.625, 0.125, 0.132], ["Si", 0.875, 0.375, 0.132], ["Si", 0.625, 0.625, 0.132], ["Si", 0.875, 0.875, 0.132], ["Si", 0.9989, 0.9979, 0.0853], ["Si", 0.2465, 0.2513, 0.0902], ["Si", 0.9966, 0.4998, 0.0863], ["Si", 0.2477, 0.7489, 0.0851], ["Si", 0.4992, 0.9993, 0.0866], ["Si", 0.7496, 0.2468, 0.0839], ["Si", 0.4999, 0.4952, 0.0865], ["Si", 0.7485, 0.749, 0.0902], ["Si", 0.1171, 0.3622, 0.0441], ["Si", 0.3633, 0.1256, 0.0461], ["Si", 0.1167, 0.867, 0.0389], ["Si", 0.3689, 0.6144, 0.0417], ["Si", 0.6137, 0.3635, 0.0389], ["Si", 0.8736, 0.1178, 0.0374], ["Si", 0.6259, 0.8644, 0.0442], ["Si", 0.8596, 0.6224, 0.0442], ["Si", 0.0228, 0.2222, 0.9929], ["Si", 0.2297, 0.0174, 0.0001], ["Si", 0.965, 0.7534, 0.9963], ["Si", 0.2574, 0.4637, 0.0001], ["Si", 0.4599, 0.2554, 0.9951], ["Si", 0.7663, 0.9631, 0.9969], ["Si", 0.5179, 0.7192, 0.0006], ["Si", 0.7209, 0.5106, 0.998], ["Hf", 0.5131, 0.3769, 0.8291], ["O", 0.258, 0.0858, 0.5468], ["O", 0.993, 0.4613, 0.7654], ["Mg", 0.8565, 0.6388, 0.612], ["O", 0.289, 0.335, 0.5719], ["Mg", 0.9842, 0.1927, 0.8742], ["O", 0.4733, 0.8415, 0.6433], ["O", 0.8025, 0.7701, 0.5665], ["O", 0.8413, 0.0739, 0.8703], ["O", 0.7872, 0.9527, 0.677], ["Mg", 0.1873, 0.0192, 0.6975], ["Hf", 0.9889, 0.484, 0.9344], ["Mg", 0.3959, 0.4076, 0.6293], ["O", 0.7747, 0.2564, 0.6664], ["O", 0.2718, 0.294, 0.6581], ["O", 0.3035, 0.2954, 0.4801], ["O", 0.0155, 0.9979, 0.7114], ["O", 0.8378, 0.6135, 0.8037], ["Mg", 0.6894, 0.6948, 0.5244], ["O", 0.5266, 0.3994, 0.5844], ["Mg", 0.5639, 0.8958, 0.8489], ["O", 0.0821, 0.6227, 0.8227], ["O", 0.8642, 0.3174, 0.8494], ["O", 0.0654, 0.1372, 0.8188], ["O", 0.6435, 0.7875, 0.895], ["O", 0.1324, 0.633, 0.4514], ["O", 0.0545, 0.2407, 0.5572], ["Mg", 0.7301, 0.3987, 0.8968], ["O", 0.836, 0.0602, 0.5256], ["O", 0.6423, 0.6391, 0.4597], ["Hf", 0.4384, 0.7042, 0.6048], ["Mg", 0.048, 0.8954, 0.6154], ["O", 0.5267, 0.6958, 0.5475], ["O", 0.3183, 0.9672, 0.9632], ["Mg", 0.9617, 0.7716, 0.8115], ["O", 0.346, 0.6489, 0.8903], ["Mg", 0.8548, 0.5529, 0.7454], ["O", 0.7959, 0.4516, 0.9569], ["O", 0.2901, 0.6853, 0.7867], ["Mg", 0.8977, 0.1254, 0.6834], ["O", 0.4682, 0.7829, 0.9567], ["Mg", 0.6749, 0.7721, 0.7571], ["O", 0.8655, 0.5397, 0.8856], ["O", 0.6131, 0.6097, 0.9782], ["O", 0.3666, 0.3709, 0.9813], ["Mg", 0.4499, 0.8139, 0.7044], ["Hf", 0.6554, 0.5881, 0.6767], ["O", 0.7188, 0.4658, 0.722], ["Hf", 0.9264, 0.8255, 0.7079], ["O", 0.0863, 0.4364, 0.8794], ["Mg", 0.4667, 0.6526, 0.7888], ["O", 0.4614, 0.4785, 0.78], ["O", 0.989, 0.2907, 0.9468], ["Mg", 0.9638, 0.0379, 0.7761], ["O", 0.6042, 0.7404, 0.8137], ["Hf", 0.1866, 0.2001, 0.6082], ["O", 0.8966, 0.9718, 0.5979], ["O", 0.0638, 0.7096, 0.7326], ["Mg", 0.1779, 0.6875, 0.6758], ["O", 0.0421, 0.9542, 0.4869], ["O", 0.8729, 0.8644, 0.9762], ["Mg", 0.4339, 0.8065, 0.5118], ["O", 0.7911, 0.6919, 0.7112], ["Mg", 0.9152, 0.1456, 0.58], ["O", 0.5661, 0.1376, 0.7198], ["Mg", 0.4343, 0.5037, 0.7168], ["Mg", 0.7033, 0.0079, 0.7353], ["O", 0.7994, 0.7959, 0.4828], ["Mg", 0.7984, 0.9182, 0.9043], ["Mg", 0.2401, 0.3004, 0.7214], ["O", 0.5508, 0.9086, 0.7424], ["O", 0.9751, 0.5157, 0.5866], ["O", 0.617, 0.9956, 0.5817], ["O", 0.1791, 0.4946, 0.956], ["Hf", 0.7297, 0.1753, 0.8323], ["O", 0.6189, 0.2599, 0.8733], ["Mg", 0.1017, 0.6447, 0.5799], ["Hf", 0.6837, 0.2853, 0.7234], ["O", 0.5265, 0.1992, 0.5308], ["O", 0.9948, 0.6574, 0.9575], ["O", 0.2405, 0.1462, 0.8742], ["Mg", 0.4166, 0.1647, 0.8908], ["Mg", 0.1757, 0.2142, 0.5146], ["O", 0.8023, 0.2878, 0.5766], ["Mg", 0.4348, 0.1864, 0.6767], ["O", 0.1695, 0.0179, 0.6326], ["O", 0.1924, 0.8593, 0.8769], ["Mg", 0.9309, 0.3805, 0.537], ["O", 0.8345, 0.8807, 0.7627], ["Hf", 0.4338, 0.3548, 0.5321], ["O", 0.999, 0.4626, 0.4883], ["Hf", 0.7295, 0.897, 0.617], ["Mg", 0.2098, 0.829, 0.7604], ["Mg", 0.6689, 0.3437, 0.6185], ["O", 0.3999, 0.1046, 0.6198], ["O", 0.3218, 0.9569, 0.7927], ["O", 0.4202, 0.2134, 0.8082], ["O", 0.279, 0.8021, 0.4833], ["Mg", 0.7116, 0.1894, 0.5285], ["O", 0.8176, 0.1489, 0.7477], ["Mg", 0.3302, 0.8452, 0.9168], ["Hf", 0.1936, 0.0014, 0.8384], ["O", 0.8655, 0.8012, 0.8624], ["Hf", 0.45, 0.0513, 0.5599], ["O", 0.1255, 0.1162, 0.9813], ["O", 0.688, 0.7256, 0.6345], ["O", 0.492, 0.9673, 0.4917], ["O", 0.4503, 0.9763, 0.8877], ["Hf", 0.9026, 0.8968, 0.5292], ["O", 0.6089, 0.5203, 0.8712], ["O", 0.0783, 0.9008, 0.7957], ["O", 0.3659, 0.3671, 0.8688], ["O", 0.3134, 0.1299, 0.7228], ["O", 0.4765, 0.5715, 0.6481], ["O", 0.694, 0.9961, 0.9528], ["O", 0.521, 0.3547, 0.6819], ["Hf", 0.4552, 0.0692, 0.77], ["O", 0.0675, 0.8197, 0.5577], ["O", 0.7649, 0.4942, 0.635], ["O", 0.6566, 0.3053, 0.7896], ["O", 0.6145, 0.0406, 0.8103], ["Mg", 0.9041, 0.3672, 0.6279], ["O", 0.2544, 0.673, 0.6135], ["O", 0.3619, 0.8763, 0.5666], ["O", 0.2671, 0.8508, 0.6979], ["O", 0.1444, 0.1426, 0.4535], ["Hf", 0.1634, 0.5483, 0.7645], ["Hf", 0.9579, 0.4761, 0.831], ["O", 0.2163, 0.3769, 0.7774], ["O", 0.4872, 0.4786, 0.4878], ["Mg", 0.5099, 0.9877, 0.9482], ["Mg", 0.269, 0.4825, 0.9008], ["O", 0.9974, 0.7494, 0.6476], ["Mg", 0.1989, 0.9139, 0.5273], ["O", 0.486, 0.1757, 0.9522], ["O", 0.2527, 0.5363, 0.7068], ["Mg", 0.2464, 0.2748, 0.8291], ["Mg", 0.3271, 0.9353, 0.6303], ["O", 0.7845, 0.3028, 0.4859], ["O", 0.6427, 0.1305, 0.455], ["Mg", 0.2256, 0.7052, 0.8481], ["Hf", 0.7383, 0.6722, 0.8571], ["O", 0.5332, 0.6624, 0.7256], ["Mg", 0.519, 0.6533, 0.9116], ["O", 0.0143, 0.2166, 0.6392]]}, "structure_after_r2scan": {"lattice_angstrom": [[10.88, 0.0, 0.0], [0.0, 10.88, 0.0], [0.0, 0.0, 30.904]], "sites_fractional": [["Si", 0.0466, 0.0273, 0.4396], ["Si", 0.2501, 0.2429, 0.4328], ["Si", 0.0312, 0.5213, 0.4419], ["Si", 0.2315, 0.7366, 0.4387], ["Si", 0.5327, 0.0219, 0.444], ["Si", 0.7385, 0.2366, 0.4374], ["Si", 0.5346, 0.5276, 0.4436], ["Si", 0.7447, 0.7367, 0.436], ["Si", 0.131, 0.3822, 0.3943], ["Si", 0.3889, 0.121, 0.3964], ["Si", 0.1339, 0.8797, 0.3936], ["Si", 0.384, 0.6288, 0.3995], ["Si", 0.6292, 0.3808, 0.3966], ["Si", 0.8853, 0.1246, 0.3988], ["Si", 0.6295, 0.879, 0.3968], ["Si", 0.885, 0.6218, 0.3964], ["Si", 0.0026, 0.2532, 0.3524], ["Si", 0.2586, 0.0034, 0.351], ["Si", 0.0015, 0.754, 0.3519], ["Si", 0.2584, 0.5057, 0.3522], ["Si", 0.5034, 0.2548, 0.3521], ["Si", 0.7568, 0.003, 0.3528], ["Si", 0.5018, 0.7539, 0.3528], ["Si", 0.7546, 0.5024, 0.3519], ["Si", 0.125, 0.125, 0.308], ["Si", 0.375, 0.375, 0.308], ["Si", 0.125, 0.625, 0.308], ["Si", 0.375, 0.875, 0.308], ["Si", 0.625, 0.125, 0.308], ["Si", 0.875, 0.375, 0.308], ["Si", 0.625, 0.625, 0.308], ["Si", 0.875, 0.875, 0.308], ["Si", 0.0, 0.0, 0.264], ["Si", 0.25, 0.25, 0.264], ["Si", 0.0, 0.5, 0.264], ["Si", 0.25, 0.75, 0.264], ["Si", 0.5, 0.0, 0.264], ["Si", 0.75, 0.25, 0.264], ["Si", 0.5, 0.5, 0.264], ["Si", 0.75, 0.75, 0.264], ["Si", 0.125, 0.375, 0.22], ["Si", 0.375, 0.125, 0.22], ["Si", 0.125, 0.875, 0.22], ["Si", 0.375, 0.625, 0.22], ["Si", 0.625, 0.375, 0.22], ["Si", 0.875, 0.125, 0.22], ["Si", 0.625, 0.875, 0.22], ["Si", 0.875, 0.625, 0.22], ["Si", 0.0, 0.25, 0.176], ["Si", 0.25, 0.0, 0.176], ["Si", 0.0, 0.75, 0.176], ["Si", 0.25, 0.5, 0.176], ["Si", 0.5, 0.25, 0.176], ["Si", 0.75, 0.0, 0.176], ["Si", 0.5, 0.75, 0.176], ["Si", 0.75, 0.5, 0.176], ["Si", 0.125, 0.125, 0.132], ["Si", 0.375, 0.375, 0.132], ["Si", 0.125, 0.625, 0.132], ["Si", 0.375, 0.875, 0.132], ["Si", 0.625, 0.125, 0.132], ["Si", 0.875, 0.375, 0.132], ["Si", 0.625, 0.625, 0.132], ["Si", 0.875, 0.875, 0.132], ["Si", 0.9977, 0.9998, 0.0864], ["Si", 0.2479, 0.251, 0.091], ["Si", 0.9953, 0.5031, 0.0882], ["Si", 0.2467, 0.7503, 0.086], ["Si", 0.4979, 0.0014, 0.0876], ["Si", 0.7462, 0.2507, 0.0852], ["Si", 0.4976, 0.4968, 0.0868], ["Si", 0.7459, 0.7534, 0.0909], ["Si", 0.1202, 0.3708, 0.0478], ["Si", 0.3613, 0.1216, 0.0466], ["Si", 0.1158, 0.8687, 0.0404], ["Si", 0.3671, 0.6176, 0.0423], ["Si", 0.6119, 0.3664, 0.0393], ["Si", 0.8714, 0.1245, 0.0406], ["Si", 0.6261, 0.8745, 0.0451], ["Si", 0.8601, 0.6264, 0.0469], ["Si", 0.0176, 0.2384, 0.0002], ["Si", 0.2164, 0.0246, 0.0006], ["Si", 0.9656, 0.7555, 0.9996], ["Si", 0.2586, 0.4641, 0.0009], ["Si", 0.4583, 0.2501, 0.9969], ["Si", 0.7717, 0.9715, 0.9983], ["Si", 0.5141, 0.732, 0.004], ["Si", 0.717, 0.5237, 0.0023], ["Hf", 0.4968, 0.3597, 0.8301], ["O", 0.2524, 0.0816, 0.545], ["O", 0.9867, 0.4725, 0.7648], ["Mg", 0.8552, 0.6456, 0.6118], ["O", 0.2657, 0.3261, 0.5643], ["Mg", 0.004, 0.1872, 0.8623], ["O", 0.4762, 0.8414, 0.6431], ["O", 0.7975, 0.7727, 0.5656], ["O", 0.853, 0.0807, 0.8656], ["O", 0.7839, 0.9547, 0.6752], ["Mg", 0.184, 0.0269, 0.6959], ["Hf", 0.9863, 0.4936, 0.936], ["Mg", 0.3816, 0.421, 0.6393], ["O", 0.7438, 0.2495, 0.6613], ["O", 0.248, 0.296, 0.654], ["O", 0.3036, 0.2983, 0.4779], ["O", 0.011, 0.9998, 0.7072], ["O", 0.8223, 0.6196, 0.8053], ["Mg", 0.6888, 0.6925, 0.5234], ["O", 0.5007, 0.39, 0.5905], ["Mg", 0.5541, 0.913, 0.8476], ["O", 0.0754, 0.633, 0.8203], ["O", 0.8872, 0.3134, 0.8374], ["O", 0.0831, 0.1433, 0.8051], ["O", 0.6407, 0.8208, 0.8963], ["O", 0.1295, 0.6329, 0.4521], ["O", 0.0388, 0.2344, 0.5515], ["Mg", 0.7094, 0.4299, 0.9053], ["O", 0.8272, 0.0569, 0.5231], ["O", 0.6409, 0.6368, 0.4592], ["Hf", 0.4369, 0.7067, 0.6039], ["Mg", 0.0433, 0.9031, 0.6143], ["O", 0.5273, 0.6953, 0.5474], ["O", 0.277, 0.9871, 0.9553], ["Mg", 0.9551, 0.7827, 0.811], ["O", 0.3369, 0.6655, 0.8925], ["Mg", 0.8372, 0.5481, 0.7476], ["O", 0.7923, 0.4702, 0.9608], ["O", 0.2879, 0.6872, 0.7865], ["Mg", 0.8857, 0.1263, 0.6771], ["O", 0.4623, 0.8026, 0.9607], ["Mg", 0.6769, 0.7735, 0.7592], ["O", 0.8559, 0.5364, 0.8862], ["O", 0.6114, 0.6257, 0.9829], ["O", 0.3622, 0.3634, 0.983], ["Mg", 0.4525, 0.8157, 0.7045], ["Hf", 0.6545, 0.5947, 0.6759], ["O", 0.7069, 0.4616, 0.7192], ["Hf", 0.9249, 0.8261, 0.7059], ["O", 0.0826, 0.4545, 0.8805], ["Mg", 0.4649, 0.6641, 0.7937], ["O", 0.4698, 0.4908, 0.7894], ["O", 0.9842, 0.3156, 0.9565], ["Mg", 0.9653, 0.0449, 0.7694], ["O", 0.6013, 0.7558, 0.8163], ["Hf", 0.1692, 0.2029, 0.6057], ["O", 0.8912, 0.9758, 0.5963], ["O", 0.0683, 0.7191, 0.7301], ["Mg", 0.1793, 0.6937, 0.6741], ["O", 0.0384, 0.9544, 0.4859], ["O", 0.8754, 0.8682, 0.9813], ["Mg", 0.4331, 0.8057, 0.5112], ["O", 0.7913, 0.6915, 0.7133], ["Mg", 0.9004, 0.1476, 0.5771], ["O", 0.5667, 0.1337, 0.717], ["Mg", 0.4329, 0.5106, 0.7267], ["Mg", 0.7056, 0.0073, 0.7325], ["O", 0.7983, 0.793, 0.4819], ["Mg", 0.8065, 0.9337, 0.9017], ["Mg", 0.2718, 0.3087, 0.7191], ["O", 0.5541, 0.9109, 0.7433], ["O", 0.9793, 0.5285, 0.5909], ["O", 0.6127, 0.9979, 0.5792], ["O", 0.1814, 0.5011, 0.9575], ["Hf", 0.7364, 0.1928, 0.8325], ["O", 0.6361, 0.2912, 0.8733], ["Mg", 0.1014, 0.6511, 0.5793], ["Hf", 0.6814, 0.2796, 0.7223], ["O", 0.5168, 0.2028, 0.5306], ["O", 0.9969, 0.6664, 0.959], ["O", 0.194, 0.1503, 0.8751], ["Mg", 0.3377, 0.1226, 0.9131], ["Mg", 0.178, 0.2207, 0.5147], ["O", 0.7918, 0.2923, 0.5704], ["Mg", 0.4362, 0.18, 0.6742], ["O", 0.1666, 0.0232, 0.6313], ["O", 0.1834, 0.8672, 0.8727], ["Mg", 0.912, 0.3526, 0.5236], ["O", 0.8359, 0.8864, 0.7625], ["Hf", 0.4229, 0.3563, 0.5337], ["O", 0.9881, 0.4676, 0.4869], ["Hf", 0.7254, 0.9013, 0.615], ["Mg", 0.2105, 0.8292, 0.7573], ["Mg", 0.6658, 0.3468, 0.6118], ["O", 0.4012, 0.1015, 0.6191], ["O", 0.33, 0.9524, 0.791], ["O", 0.4028, 0.2136, 0.8052], ["O", 0.2765, 0.799, 0.4839], ["Mg", 0.6975, 0.1793, 0.5231], ["O", 0.8174, 0.1548, 0.7422], ["Mg", 0.311, 0.8482, 0.9174], ["Hf", 0.1941, 0.0027, 0.8322], ["O", 0.8699, 0.8035, 0.8653], ["Hf", 0.4422, 0.0515, 0.5589], ["O", 0.1154, 0.1308, 0.9863], ["O", 0.6972, 0.7323, 0.6366], ["O", 0.4886, 0.9671, 0.491], ["O", 0.4299, 0.9756, 0.8882], ["Hf", 0.8992, 0.8965, 0.5275], ["O", 0.6044, 0.5572, 0.8828], ["O", 0.0788, 0.9055, 0.7927], ["O", 0.3502, 0.3695, 0.8685], ["O", 0.3177, 0.1263, 0.7206], ["O", 0.4835, 0.5767, 0.6477], ["O", 0.7131, 0.0121, 0.9523], ["O", 0.4584, 0.3535, 0.6959], ["Hf", 0.4576, 0.0707, 0.7678], ["O", 0.0639, 0.8231, 0.5576], ["O", 0.7569, 0.4962, 0.6325], ["O", 0.6447, 0.2994, 0.7877], ["O", 0.6117, 0.0561, 0.8122], ["Mg", 0.9048, 0.3815, 0.6188], ["O", 0.2553, 0.6721, 0.613], ["O", 0.3607, 0.8737, 0.5668], ["O", 0.2696, 0.8576, 0.6955], ["O", 0.1406, 0.1448, 0.453], ["Hf", 0.156, 0.5551, 0.7619], ["Hf", 0.9532, 0.488, 0.8318], ["O", 0.2226, 0.3883, 0.7741], ["O", 0.4891, 0.4783, 0.4902], ["Mg", 0.5367, 0.9779, 0.9411], ["Mg", 0.2641, 0.4936, 0.9005], ["O", 0.9947, 0.7579, 0.647], ["Mg", 0.1951, 0.9135, 0.5262], ["O", 0.4772, 0.1613, 0.9551], ["O", 0.2562, 0.5488, 0.7057], ["Mg", 0.2354, 0.277, 0.8255], ["Mg", 0.3258, 0.9362, 0.6311], ["O", 0.7818, 0.2956, 0.4825], ["O", 0.6373, 0.1289, 0.4548], ["Mg", 0.2182, 0.7106, 0.8468], ["Hf", 0.7307, 0.6863, 0.8599], ["O", 0.5343, 0.6659, 0.728], ["Mg", 0.5105, 0.6806, 0.9136], ["O", 0.9934, 0.2195, 0.6337]]}, "definitions": "The barrier for holes is the channel's valence edge less the insulator's, and that for electrons is the insulator's conduction edge less the channel's. By our own rule, the glass's valence edge passes over one filled level for every 20 anions, which in oxides usually puts it 0.2 to 0.7 eV under the highest, and with nitrogen can put it further. Its conduction edge passes over up to as many empty levels that are spread over fewer than ten atoms.", "run_times": ["r²SCAN and HSE06 on the channel's crystal in our DFT code (8 atoms): 26 s on 16 vCPUs (Intel Xeon).", "melt, quench and vibrations of the glass with PET-MAD, 6 runs (115 atoms): 2,476 to 5,601 s each on 4 vCPUs (AMD EPYC).", "r²SCAN relaxation of the glass in our DFT code, 6 runs (115 atoms): 113 to 581 s each on 16 vCPUs (AMD EPYC, Intel Xeon).", "levels of the glass in our DFT code, once with HSE06 and twice with dielectric-dependent PBE0, 6 runs (115 atoms): 352 to 670 s each on 16 vCPUs (AMD EPYC, Intel Xeon).", "melt and quench of the insulator on the channel with PET-MAD, 10 runs (233 atoms): 897 to 1,316 s each on 16 vCPUs (AMD EPYC, Intel Xeon).", "r²SCAN relaxation of the stack in our DFT code, 10 runs (233 atoms): 163 to 387 s each on 16 vCPUs (AMD EPYC, Intel Xeon)."]}